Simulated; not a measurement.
{"formula": "La6SiAs2S3", "space_group": "C2/m", "property": "Bader charges", "method": {"name": "r²SCAN+rVV10, with Bader's analysis of the density", "program": "our DFT code", "known_error": "In our tests on over 100 crystals, our DFT code's and VASP's mean charges of an element differed by 0.01 e in the median, and by about 0.3 e at most, in perchlorates, where our DFT code's match a calculation with all the electrons."}, "notes": ["Sites are numbered by element in the order of the structure's list, and are given only where an element's atoms differ by 0.05 e or more.", "A Bader charge is not an oxidation state: in a salt it's usually smaller, and in an alloy it also counts how the atoms share the space.", "Our own script averages the atoms' charges, and gives any maximum of the density on a bond between two like atoms of a non-metal or metalloid to those atoms.", "Electrons between the atoms, as in an electride, count as an atom's unless the density has a maximum there."], "structure": {"cell": {"a": 18.586, "b": 4.284, "c": 8.525, "beta": 102.66}, "sites": [["La", "4i", 0.1654, 0, 0.0812], ["La", "4i", 0.1661, 0, 0.584], ["La", "4i", 0.4995, 0, 0.2479], ["Si", "2a", 0, 0, 0], ["As", "4i", 0.3324, 0, 0.6648], ["S", "2c", 0, 0, 0.5], ["S", "4i", 0.3325, 0, 0.1678]], "relaxed_in": "r²SCAN+rVV10", "starting_structure": "a calculated one from the Alexandria database"}, "values": {"mean_charges_e": {"La": 1.63, "Si": -1.87, "As": -1.74, "S": -1.47}, "charges_of_unlike_sites_e": {"La1": 1.62, "La2": 1.67, "La3": 1.59}, "mean_basin_volumes_Å3": {"La": 23.0, "Si": 34.8, "As": 34.2, "S": 30.0}}, "ground_state": {"method": "r²SCAN+rVV10", "program": "our DFT code", "energy_above_hull_meV_per_atom": 16, "magnetic_order": "none"}, "run_times": {"this_property": ["Our DFT code, r²SCAN+rVV10 single point with Bader charges (12 atoms, 288 k-points): 25 s on 16 vCPUs (AMD EPYC)."]}}